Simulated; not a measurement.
{"material": "amorphous Bi₅₃Ti₃₀Si₁₇ oxide", "family": "optical oxide films and glasses", "design": {"base": "Bi", "second": "Ti", "second_percent": 30, "third": "Si", "third_percent": 17, "fourth": null, "fourth_percent": 0}, "nominal_atomic_percent": {"Bi": 19.38, "O": 63.44, "Si": 6.22, "Ti": 10.97}, "method": "One cell of this glass, which learned potentials quenched from the melt and DFT then relaxed. One cell's values scatter about the glass's. Springs kept the hot anions from pairing. So fast a quench leaves more disorder than a real glass has, and the composition may really crystallise or unmix. VASP then calculated the cells in r²SCAN+rVV10 at one k-point, without spin. A cell counts as relaxed if no force is over 0.15 eV/Å. A learned potential proposes how the ions follow a strain or a field, and directions in which it slides are pinned. That can leave one cell's modulus a fifth too high. The moduli are Voigt's averages, an upper bound. Neighbours are counted within 1.32 times the cation's usual distance to its three nearest anions, and their means are over the cations. The mean bond length averages each kind of bond's median. The formation energy is from the elements' crystals and molecules, whose runs had their own cutoff and k-meshes, with no correction. The electrons' responses are plain r²SCAN's. The spectrum is of independent electrons on a finer mesh, with the empty bands raised by HSE06's shift. Tauc's line is fitted where α is 30,000 to 200,000 per cm, and no gap is given where it ends well below the cells' lowest transitions. The index is at 633 nm, from ε∞ in a finite field, with that spectrum's dispersion.", "check_against_measurements": {"summary": "Against measurements on dense films and bulk glasses of oxides and oxynitrides, this method's mean error, and its root-mean-square error in a change, were: density 1% low and 5% (45 cases); Young's modulus 18% low and 21% (29 cases); index 1% high and 3% (34 cases); dielectric constant κ 3% low and 37% (76 cases); Tauc gap 13% low and 23% (31 cases, and 1 with no value). Over amorphous materials of all sorts, they were 1% high and 2% for 50 bond lengths, and 1% high and 13% for 53 coordination numbers. No formation energy or thermal conductivity was compared.", "properties": {"density": {"bar": "met", "least_change_taken_as_resolved": "12%"}, "Young's modulus": {"bar": "missed, with an error in a change of 21% (23% among films), against a bar of 11% and 64% for predicting no change", "least_change_taken_as_resolved": "26%"}, "refractive index": {"bar": "missed, with an error in a change of 4.1% among films, against a bar of 3.5% and 19% for predicting no change", "least_change_taken_as_resolved": "7%"}, "dielectric constant κ": {"bar": "missed, with an error in a change of 37% (45% among films), against a bar of 15% and 90% for predicting no change", "least_change_taken_as_resolved": "57%"}, "Tauc gap": {"bar": "missed, with an error in a change of 23%, against a bar of 9% and 39% for predicting no change", "least_change_taken_as_resolved": "26%"}, "mean bond length": {"bar": "missed, with an error in a change of 2.7% among films, against a bar of 2% and 22% for predicting no change", "least_change_taken_as_resolved": "4%"}, "mean coordination number": {"bar": "missed, with an error in a change of 13% (15% among films), against a bar of 10% and 69% for predicting no change", "least_change_taken_as_resolved": "17%"}}}, "atoms_in_the_cell": {"Bi": 20, "O": 64, "Si": 6, "Ti": 11}, "density_g_per_cm3": 6.702, "youngs_modulus_gpa": 69.675, "mean_coordination": 5.351, "mean_bond_length_angstrom": 2.124, "formation_energy_ev_per_atom": -2.288, "bulk_modulus_gpa": 49.523, "shear_modulus_gpa": 27.528, "failures": [], "structure_from_the_learned_potential": {"cubic_cell_side_angstrom": 11.39, "positions_angstrom": {"Bi": [[11.337, 11.364, 1.077], [3.154, 4.794, 1.484], [6.27, 3.185, 0.58], [8.965, 1.982, 9.313], [1.235, 8.41, 5.792], [10.176, 11.169, 6.327], [5.596, 7.667, 4.214], [5.384, 11.183, 2.596], [7.41, 1.891, 5.763], [9.327, 8.98, 9.474], [3.303, 0.45, 6.107], [2.607, 5.154, 5.832], [1.316, 10.275, 9.284], [10.144, 4.253, 0.692], [10.416, 4.952, 7.693], [4.266, 8.712, 7.786], [9.291, 9.043, 3.086], [0.987, 2.951, 3.646], [8.707, 5.406, 3.913], [3.533, 3.69, 9.014]], "O": [[4.869, 4.038, 2.521], [9.98, 7.131, 3.736], [6.573, 9.154, 9.265], [10.808, 10.064, 8.204], [4.028, 1.463, 2.806], [6.683, 1.196, 1.66], [11.209, 8.65, 10.797], [1.061, 0.909, 5.921], [4.576, 5.817, 4.964], [2.027, 5.171, 3.368], [8.846, 2.962, 1.847], [10.803, 2.198, 11.083], [0.411, 1.221, 8.908], [10.871, 4.617, 3.258], [9.036, 8.282, 1.141], [3.707, 9.319, 2.407], [6.989, 7.196, 11.318], [1.317, 6.464, 10.615], [4.029, 6.847, 1.802], [8.773, 1.451, 4.149], [4.291, 0.017, 0.7], [0.669, 3.82, 6.565], [8.548, 5.59, 1.374], [0.179, 6.627, 8.159], [1.873, 0.02, 2.027], [7.238, 1.573, 10.595], [6.722, 10.032, 0.668], [7.008, 9.59, 4.617], [10.168, 1.725, 6.993], [0.197, 6.703, 1.511], [2.687, 5.683, 8.427], [6.358, 3.707, 4.874], [4.302, 8.557, 11.156], [2.677, 2.11, 7.694], [5.685, 1.233, 4.699], [5.176, 10.436, 6.752], [7.733, 3.326, 8.066], [0.688, 6.349, 5.332], [1.932, 2.9, 1.794], [4.188, 2.741, 0.177], [4.493, 4.112, 7.039], [6.064, 8.026, 6.598], [10.921, 1.522, 2.601], [11.273, 9.881, 2.659], [5.965, 4.474, 10.096], [3.17, 7.78, 6.149], [1.411, 8.042, 3.64], [2.595, 10.424, 7.579], [7.225, 7.299, 2.701], [2.36, 10.284, 4.652], [3.237, 3.096, 4.793], [8.051, 11.269, 6.787], [8.958, 10.875, 10.468], [9.03, 0.227, 1.725], [6.506, 5.699, 7.641], [7.109, 6.384, 5.167], [8.488, 8.655, 7.052], [2.023, 8.244, 8.809], [8.635, 6.325, 8.644], [9.26, 5.778, 6.14], [1.343, 3.556, 9.744], [8.837, 4.01, 10.311], [1.87, 1.16, 10.981], [1.953, 8.503, 0.857]], "Si": [[9.269, 1.609, 2.631], [0.709, 7.59, 0.267], [7.927, 7.076, 1.239], [1.565, 6.703, 9.016], [0.807, 2.124, 10.225], [3.557, 8.239, 1.179]], "Ti": [[0.834, 2.109, 7.226], [6.103, 8.755, 10.87], [7.406, 4.8, 9.113], [5.738, 4.973, 6.065], [1.925, 9.79, 3.005], [7.71, 0.139, 0.326], [4.756, 2.803, 3.925], [7.865, 6.924, 6.97], [6.916, 9.762, 6.372], [0.465, 6.314, 3.421], [3.176, 1.332, 0.996]]}}, "structure_relaxed_by_dft": {"cubic_cell_side_angstrom": 11.348, "positions_angstrom": {"Bi": [[11.242, 11.311, 1.011], [3.146, 4.786, 1.523], [6.251, 3.184, 0.591], [8.836, 1.895, 9.249], [1.298, 8.466, 5.789], [10.242, 11.234, 6.395], [5.563, 7.704, 4.308], [5.335, 11.156, 2.604], [7.398, 1.884, 5.774], [9.268, 8.903, 9.417], [3.315, 0.454, 6.084], [2.583, 5.16, 5.78], [1.336, 10.178, 9.284], [10.054, 4.206, 0.675], [10.404, 4.809, 7.648], [4.263, 8.703, 7.786], [9.203, 9.02, 3.051], [0.95, 2.937, 3.673], [8.658, 5.369, 3.907], [3.699, 3.701, 8.975]], "O": [[4.904, 4.02, 2.519], [9.952, 7.112, 3.732], [6.607, 9.155, 9.256], [10.814, 9.923, 8.167], [3.971, 1.478, 2.814], [6.667, 1.237, 1.694], [11.206, 8.57, 10.743], [1.04, 0.937, 5.986], [4.612, 5.774, 4.948], [2.013, 5.137, 3.444], [8.759, 2.93, 1.841], [10.644, 2.124, 10.925], [0.441, 0.952, 8.838], [10.813, 4.594, 3.26], [8.994, 8.234, 1.075], [3.708, 9.326, 2.393], [6.899, 7.125, 11.292], [1.406, 6.403, 10.602], [4.067, 6.844, 1.821], [8.773, 1.408, 4.155], [4.289, 0.088, 0.681], [0.72, 3.814, 6.438], [8.486, 5.549, 1.381], [0.195, 6.476, 8.184], [1.853, 0.011, 1.921], [7.069, 1.523, 10.539], [6.657, 9.968, 0.723], [7.062, 9.653, 4.684], [10.148, 1.875, 7.073], [0.212, 6.625, 1.509], [2.772, 5.634, 8.418], [6.425, 3.706, 4.824], [4.266, 8.543, 11.093], [2.767, 2.048, 7.655], [5.631, 1.237, 4.721], [5.201, 10.469, 6.8], [7.659, 3.36, 7.955], [0.702, 6.371, 5.345], [1.894, 2.923, 1.8], [4.142, 2.811, 0.212], [4.61, 4.009, 7.049], [6.089, 8.052, 6.589], [10.862, 1.527, 2.527], [11.213, 9.844, 2.612], [5.807, 4.4, 9.933], [3.277, 7.834, 6.043], [1.403, 8.023, 3.618], [2.592, 10.338, 7.526], [7.224, 7.329, 2.716], [2.291, 10.29, 4.586], [3.237, 3.101, 4.798], [8.073, 11.289, 6.934], [8.888, 10.881, 10.415], [8.962, 0.186, 1.711], [6.46, 5.763, 7.621], [7.097, 6.39, 5.172], [8.505, 8.646, 7.114], [2.028, 8.147, 8.687], [8.607, 6.288, 8.634], [9.229, 5.737, 6.117], [0.969, 3.399, 9.227], [8.672, 3.954, 10.292], [1.846, 1.33, 10.907], [1.951, 8.454, 0.892]], "Si": [[9.208, 1.571, 2.616], [0.734, 7.52, 0.273], [7.875, 7.044, 1.238], [1.598, 6.61, 8.984], [0.683, 2.042, 10.052], [3.566, 8.22, 1.187]], "Ti": [[0.935, 2.179, 7.305], [6.076, 8.715, 10.841], [7.338, 4.78, 9.041], [5.784, 4.951, 6.036], [1.879, 9.765, 2.938], [7.617, 0.125, 0.306], [4.749, 2.794, 3.924], [7.882, 6.907, 6.96], [6.944, 9.794, 6.44], [0.436, 6.32, 3.447], [3.13, 1.379, 0.988]]}}, "run_times": ["melt and quench on the learned potential PET-MAD-S 1.6 (with VASP's single points, to correct its pressure), 6 runs (96 to 104 atoms): 4,616 to 7,269 s each on 4 vCPUs (AMD EPYC, Intel Xeon).", "r²SCAN+rVV10 relaxation in VASP, 6 runs (96 to 104 atoms): 1,016 to 5,453 s each on 16 vCPUs (AMD EPYC, Intel Xeon).", "r²SCAN response to a field in VASP, with no result: 2,729 s on 16 vCPUs (Intel Xeon).", "r²SCAN+rVV10 elastic constants in VASP, 6 runs (96 to 104 atoms): 810 to 1,841 s each on 16 vCPUs (AMD EPYC, Intel Xeon).", "HSE06 levels in VASP, 4 runs (96 to 104 atoms): 173 to 384 s each on 16 vCPUs (AMD EPYC, Intel Xeon).", "r²SCAN optical spectrum in VASP, 4 runs (96 to 104 atoms): 656 to 876 s each on 16 vCPUs (AMD EPYC, Intel Xeon).", "r²SCAN response to a field in VASP, 3 runs (96 to 104 atoms): 1,863 to 10,341 s each on 16 vCPUs (AMD EPYC).", "r²SCAN response to a field in VASP (again, by damped steps, as the Born charges had missed their sum rule), with no result, 2 runs: 2,834 to 4,301 s each on 16 vCPUs (AMD EPYC, Intel Xeon).", "r²SCAN+rVV10 force constants in VASP, 3 runs (96 to 104 atoms): 494 to 878 s each on 16 vCPUs (AMD EPYC).", "r²SCAN response to a field in VASP (again, by damped steps, as the Born charges had missed their sum rule) (104 atoms): 3,130 s on 16 vCPUs (AMD EPYC)."]}